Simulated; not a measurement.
{"formula": "CaRuAs2", "space_group": "P4/nmm", "property": "Mössbauer parameters", "of": {"nucleus": "99Ru"}, "method": {"name": "r²SCAN", "program": "dft", "known_error": "In our tests its isomer shifts missed 11 measured ones by 0.06 mm/s on average, of a range of 1.9."}, "notes": ["The parameters are for atoms at rest. Velocities are for the γ ray of 89.4 keV. The coupling is eQVzz, for the excited level's tabulated quadrupole moment Q of +231 mb (Stone, IAEA, INDC(NDS)-0833, 2021).", "The isomer shift is against Ru metal, from the density at the nucleus by a straight line that is fitted to the measured shifts of 11 sites. Four of those are complex ions, which we calculated in salts of our own choice. We haven't compared this nucleus's calculated couplings with measured ones."], "structure": {"origin_choice": 2, "cell": {"a": 4.022, "c": 10.09}, "sites": [["Ca", "2c", 0.25, 0.25, 0.2713], ["Ru", "2a", 0.75, 0.25, 0], ["As", "2b", 0.75, 0.25, 0.5], ["As", "2c", 0.25, 0.25, 0.8656]], "relaxed_in": "r²SCAN", "starting_structure": "a calculated one from the Alexandria database"}, "values": {"sites": {"Ru": {"isomer_shift_mm_per_s": -0.47, "quadrupole_coupling_mm_per_s": 0.38, "Vzz_1e21_V_per_m2": 4.91, "asymmetry": 0, "Vzz_axis": "along c"}}}, "ground_state": {"method": "r²SCAN", "program": "dft", "energy_above_hull_meV_per_atom": 76, "magnetic_order": "none"}, "notes_on_the_results": {"notes": ["By Löwdin's projections, Ru's d orbitals hold 7.50 electrons, and dxy + dx²−y² − (dxz + dyz)/2 − dz² is −0.21, with z along the axis of Vzz. These counts move charge from anions to cations, so they compare only between sites with like neighbours, and to about 0.03 electron. A positive imbalance makes Vzz more positive, but uneven p orbitals, which aren't counted, often outweigh it."]}, "run_times": {"this_property": ["r²SCAN single point with electric field gradients (8 atoms, 2,400 k-points): 12 s on 16 vCPUs (AMD EPYC).", "r²SCAN single point with electric field gradients (8 atoms, 1,152 k-points): 26 s on 4 vCPUs (AMD EPYC).", "r²SCAN single point (8 atoms, 576 k-points): 28 s on 4 vCPUs (AMD EPYC).", "Together these used 6.8 vCPU-minutes."]}}